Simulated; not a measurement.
{"formula": "Ag2CuPdF6", "space_group": "P2_1/c", "property": "relaxed structure and formation energy", "method": {"name": "r²SCAN", "program": "dft", "known_error": "On oxides and halides in our tests, it missed measured formation enthalpies by 0.07 eV per atom and volumes by 1% on average. Its competing phases and elements may have used any of our builds. Put on one zero, their energies agreed within 0.13 meV per atom in nine of ten, but about one magnetic run in fifty ended in another state."}, "notes": ["DFT took every step of the relaxation. No distortion of lower symmetry was looked for, except any that an order of spins or orbitals brings, so the crystal may be unstable against one.", "The hull is built from a list of measured and predicted phases of these elements, in the same method. Most of those were relaxed by a learned potential and then loosely by DFT, which in a few left the potential's cell as it was.", "In our tests the cohesive energies of 22 transition metals missed by 0.4 eV per atom on average, and a compound carries its elements' errors in proportion.", "A label such as F1 counts that element's sites, in the structure's order.", "Our list of phases has no other structure of this formula, so none was compared.", "r²SCAN can choose the wrong magnetic order, or give one to a crystal that really has none."], "caution": "Some of these results are doubtful; see the notes after them.", "values": {"formation_energy_eV_per_atom": -1.443, "energy_above_hull_meV_per_atom": 9, "cohesive_energy_eV_per_atom": 3.34, "band_gap_eV": 1.12, "gap_is_direct": false, "least_direct_gap_eV": 1.2, "density_g_per_cm3": 6.29, "volume_Å3_per_atom": 13.19, "magnetic_order": "antiferromagnetic", "kind_of_order_is_decided_in_this_method": true, "net_moment_μB_per_formula_unit": 0.0, "dimensions_of_bonding": 3, "is_polar": false, "nearest_neighbours_Å": {"Cu–F": 1.92, "Pd–F": 2.15, "Ag–F": 2.38}, "neighbours": {"Ag": "7 F at 2.38 to 2.87 Å [1 more F at 3.00 Å]", "Cu": "6 F (4 at 1.92 and 2 at 2.23 Å) [CuF₆ octahedron, uneven bonds]", "Pd": "6 F (2 at 2.15, 2 at 2.17 and 2 at 2.18 Å) [PdF₆ octahedron, angles 87 to 93°]", "F1": "1 Cu at 1.92 Å, 1 Pd at 2.18 Å (Cu–F–Pd 148°) and 3 Ag (1 at 2.45, 1 at 2.75 and 1 at 2.87 Å)", "F2": "1 Cu at 1.92 Å, 1 Pd at 2.17 Å and 2 Ag at 2.42 and 2.72 Å", "F3": "1 Pd at 2.15 Å, 1 Cu at 2.23 Å and 2 Ag at 2.38 and 2.47 Å"}, "shortest_distances_of_other_pairs_Å": {"Ag–Cu": 3.3, "Ag–Pd": 3.32, "Ag–Ag": 3.84, "Cu–Pd": 3.94}, "lowest_mixture_of_other_formulas": [{"formula": "AgCuF3", "space_group": "P-1", "share_of_atoms": 0.5, "formation_energy_eV_per_atom": -1.578, "structure_is_from": "the Materials Project"}, {"formula": "Ag2PdF4", "space_group": "P2_1/c", "share_of_atoms": 0.35, "formation_energy_eV_per_atom": -1.288, "structure_is_by_analogy": true}, {"formula": "PdF2", "space_group": "Pa-3", "share_of_atoms": 0.15, "formation_energy_eV_per_atom": -1.412, "structure_is_from": "the Materials Project"}], "energy_above_that_mixture_meV_per_atom": 9, "lower_form_from_a_second_start": {"space_group": "P2_1/c", "cell": {"a": 4.873, "b": 5.579, "c": 10.323, "beta": 107.99}, "sites": [["Ag", "4e", 0.2321, 0.0376, 0.7197], ["Cu", "2a", 0, 0, 0], ["Pd", "2d", 0.5, 0, 0.5], ["F", "4e", 0.167, 0.2112, 0.4159], ["F", "4e", 0.2379, 0.7333, 0.419], ["F", "4e", 0.279, 0.0254, 0.1688]]}}, "structure": {"cell": {"a": 5.568, "b": 5.579, "c": 10.055, "beta": 122.38}, "sites": [["Ag", "4e", 0.2358, 0.0446, 0.7484], ["Cu", "2a", 0, 0, 0], ["Pd", "2d", 0.5, 0, 0.5], ["F", "4e", 0.1367, 0.2158, 0.4536], ["F", "4e", 0.2301, 0.6889, 0.45], ["F", "4e", 0.3451, 0.025, 0.2536]], "relaxed_in": "r²SCAN", "before_relaxation": {"source": "a calculated one from the Alexandria database", "space_group": "P2_1/c", "cell": {"a": 5.762, "b": 5.805, "c": 9.999, "beta": 125.1}, "sites": [["Ag", "4e", 0.2399, 0.0424, 0.75], ["Cu", "2a", 0, 0, 0], ["Pd", "2d", 0.5, 0, 0.5], ["F", "4e", 0.153, 0.2116, 0.4559], ["F", "4e", 0.2413, 0.7001, 0.4536], ["F", "4e", 0.3309, 0.0212, 0.243]]}}, "notes_on_the_results": {"notes": ["Through its 7 F, Ag shares a face with 1 Cu, edges with 3 Ag, 1 Cu and 3 Pd, and corners with 4 Ag, 2 Cu and 1 Pd. Through its 6 F, Cu shares faces with 2 Ag, edges with 2 Ag, and corners with 4 Ag and 6 Pd. Through its 6 F, Pd shares edges with 6 Ag, and corners with 2 Ag and 6 Cu.", "Started from a learned potential's guess instead, DFT relaxes the crystal into another form, with space group P2_1/c and 13.35 Å³ per atom, which is 4 meV per atom lower. That form is antiferromagnetic, with moments of up to 0.73 μB within atomic spheres.", "Neighbours in that form: Ag has 6 F at 2.33 to 2.63 Å and 1 Pd at 2.95 Å [1 more F at 3.07 Å]. Cu has 6 F (2 at 1.85, 2 at 2.08 and 2 at 2.11 Å, the nearest two 180° apart) [CuF₆ octahedron, uneven bonds, angles 85 to 95°]. Pd has 4 F (2 at 1.97 and 2 at 1.98 Å) and 2 Ag at 2.95 Å [PdF₄ square, angles 86 to 94°]. F1 has 1 Pd at 1.98 Å, 1 Cu at 2.11 Å (Pd–F–Cu 130°) and 2 Ag at 2.45 and 2.56 Å. F2 has 1 Pd at 1.97 Å, 1 Cu at 2.08 Å (Pd–F–Cu 132°) and 2 Ag at 2.55 and 2.63 Å. F3 has 1 Cu at 1.85 Å and 2 Ag at 2.33 and 2.52 Å. The shortest Ag–Cu distance is 3.39 Å, Cu–Pd 3.70 Å and Ag–Ag 3.74 Å.", "The other values and the later notes are of the crystal, and not of that form.", "The formation energy is relative to fcc Ag, fcc Cu, fcc Pd (ferromagnetic in r²SCAN, unlike the real metal; the moments lower that metal by about 10 meV per Pd atom) and F₂ molecules.", "The PdF₂ in the mixture lies 2 meV per atom below its usual form, which is in space group P4_2/mnm (COD 2310524).", "The band gap is indirect, from the zone-boundary point k = (0.5, 0.5, 0) to the zone-boundary point k = (0, 0.5, 0.5). The least direct gap lies at the zone-boundary point k = (0, 0.5, 0). Here k is in the reciprocal axes of the conventional cell.", "Without a U, the gap in r²SCAN of a compound with moments on an open d shell can be several times too narrow."]}, "run_times": {"relaxation_and_ground_state": ["The learned potential PET-MAD, first guess at the structure, which DFT may not use (20 atoms): 16 s on 4 vCPUs (AMD EPYC).", "r²SCAN single point, 4 runs (20 atoms): from 18 s (72 k-points, light settings) to 39 s (36 k-points, spin-polarised) on 4 vCPUs (AMD EPYC), summing to 1.7 min.", "r²SCAN single point, 40 runs (spin-polarised): from 9 s (20 atoms, 80 k-points, light settings) to 65 s (40 atoms, 72 k-points) on 16 vCPUs (AMD EPYC), summing to 17 min.", "r²SCAN relaxation, 5 runs (20 atoms, spin-polarised): from 20 s (36 k-points, 6 steps) to 32 s (72 k-points, 7 steps) on 16 vCPUs (AMD EPYC), summing to 2.2 min.", "r²SCAN single point with band energies, 2 runs (20 atoms, 150 k-points, spin-polarised): 35 s (bands at 68 k-points) and 43 s (bands at 101 k-points) on 16 vCPUs (AMD EPYC).", "Together these used 5.6 vCPU-hours."]}}